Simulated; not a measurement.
{"subject": "Diffusion of one Ni adatom on bare Si(100), with buckled dimers (p(2×2))", "series": ["Adatoms on bare Si(100), with buckled dimers (p(2×2)), in which the adatom changes", "Ni adatoms on bare faces of compounds and semiconductors, in which the substrate changes"], "substrate": "The cell has H₁₆Si₅₆ and one adatom, in 10.87 × 10.87 Å at 90°, and is 24.7 Å high. The slab was cut from the bulk crystal, with 7 atomic layers and an H-capped back. The lowest 2 layers and their H are held. Its lattice constants are r²SCAN+rVV10's. The p(2×2) buckling stands in for the real face's closely related c(4×2). The clean slab was relaxed in each semilocal method, also from one random shake, which found nothing lower by over 0.02 eV.", "method": {"r²SCAN+rVV10": "Plane-wave PAW in the DFT code, with a cutoff of 510 eV (the middle of a smooth one), 2 × 2 k-points shifted off Γ, Gaussian smearing of 0.01 eV extrapolated to zero, and a dipole correction. Spin is collinear, with a free moment. Each site and saddle is converged to 0.03 eV/Å on DFT's own forces, and each saddle's DFT curvature along its path is negative or nearly zero, unless a doubt says otherwise. Forces had an SCF tolerance of 1e-6 eV an atom, which is looser than the default. Each energy had the default, and the program's search for lower electronic states.", "rev-vdW-DF2": "Converged in the same way in the same cell, with a cutoff of 510 eV. Its points began at r²SCAN+rVV10's, and it had no search of its own for other sites or paths.", "PBEsol": "Converged in the same way in the same cell, with a cutoff of 510 eV. Its points began at r²SCAN+rVV10's, and it had no search of its own for other sites or paths.", "HSE06+D3(BJ)": "Single points on r²SCAN+rVV10's structures, at 510 eV, with the search for lower electronic states. D3 has its published weights, under which its coefficients can jump along a path, so the barriers are HSE06's without it. Only each route's highest saddle was repeated.", "search": "The learned potential PET-OMat-S v1.0.0, corrected to this case's 284 r²SCAN+rVV10 points, proposed the structures. From 17 unlike places it found 39 sites and traced 210 paths between sites. Exchange with the surface's atoms isn't covered. Every energy here is DFT's, but which sites a saddle joins, and the stability of each point in other directions, rest on that corrected potential. Its last rounds also let routes stop at minima beneath the surface that lie above the lowest site, and those then count among its sites.", "left_out": "The energies have no zero-point or thermal part, and no spin–orbit coupling. The cell is neutral, and the surface has no defects but those named."}, "known_errors": ["Against 87 measured barriers on flat faces, mostly of metals, r²SCAN+rVV10's median error is 26% (0.08 eV), more often too high than too low, which misses our mark of 20%. Between cases that share an adatom or a substrate and differ by over 0.1 eV, it has the right order in 169 of 186 pairs, with a mean error of 47% of the mean difference. The measurements have errors too, and those of different laboratories sometimes differ severalfold. Only 9 of them aren't on metals (Ge(001), Si(001), TiO2(110), graphene), and there the median error is 31% (0.09 eV), or 26% in PBEsol.", "Against 26 measured adsorption energies of metal atoms, nearly all on metals, r²SCAN+rVV10's median error is 26% (0.53 eV; always guessing the measured median gives 15%), and it binds too strongly in 21. That misses our mark of 10%.", "A harder search from other starts, begun on another potential, was made for 19 random cases of this sort (4 slower ones, on the less symmetric faces above all, had not ended, and may do worse). It changed 1 of 18 barriers by over 0.03 eV (+0.12 eV), and 3 more had a value in only one of the searches. Rearranged structures are only met by chance, and it met one over 0.1 eV below the usual search's lowest in 4 of those cases. In one its lowest site was 0.1 eV (3%) lower.", "Thicker or wider slabs of this sort weren't tried with an adatom."], "meanings": "An adsorption energy is from the clean slab and the free atom, and is negative where the atom binds. A barrier for hopping is the highest saddle on the lowest route that was found from the adatom's lowest site to a copy of it, less that site's energy. A structure counts as rearranged, and not as a site, if an atom of the slab has left its place, or if the adatom lies over 2 Å below where it would touch the slab from above (by covalent radii).", "doubts": ["Some of these results are doubtful; see the notes after them."], "energies_eV": {"barrier for hopping, in the easiest direction": {"r²SCAN+rVV10": 0.683, "rev-vdW-DF2": 0.56, "PBEsol": 0.72}, "adsorption energy": {"r²SCAN+rVV10": -4.157, "rev-vdW-DF2": -4.193, "PBEsol": -5.041, "HSE06+D3(BJ)": -2.753}, "adsorption energy in the rearranged structure": {"r²SCAN+rVV10": -5.347}}, "not_found": ["The barrier for hopping in the easiest direction isn't given in HSE06, as another structure is lower in it than the leading method's site."], "agreement_between_methods": ["The barrier for hopping spans 0.160 eV among these 3 methods, or 24% of their mean size.", "The adsorption energy spans 2.288 eV among these 4 methods, or 57% of their mean size.", "They agree on the sign of each energy that more than one of them gives."], "routes_in_r²SCAN+rVV10": {"barrier for hopping, in the easiest direction": "Routes of this height span the whole plane. On the corrected potential one of them has 15 moves, of 0.6, 0.1, 0.2, 0.2, 1.6, 0.1, 2.4, 0.1, 0.2, 2.4, 1.6, 0.2, 0.2, 0.1 and 0.6 Å, and advances by (-5.5, 5.4) Å. Those in other directions pass beneath the surface. A move of under 0.3 Å is the surface's own rearrangement, such as a dimer's flip."}, "sites_and_saddles_in_r²SCAN+rVV10": {"lowest site": {"nearest_neighbours_A": "2 Si at 2.21, 1 Si at 2.24, 2 Si at 2.25, 2 Si at 2.43", "height_over_the_clean_slab's_outermost_atom_A": -0.68, "most_displaced_atom_of_the_slab": "Si, by 0.28 Å", "adatom's_Bader_charge_e": -0.67, "adatom's_Hirshfeld_moment_muB": 0.0, "highest_filled_and_lowest_empty_level_at_the_sampled_k_points_from_the_vacuum_eV": {"r²SCAN+rVV10": [-5.29, -4.59], "HSE06+D3(BJ)": [-5.42, -4.41]}, "atoms_around_the_adatom_A": "Ni 0.00 0.00 0.00; Si -1.53 1.42 -0.73; Si 1.53 -1.43 -0.73; Si 0.00 0.00 -2.24; Si 0.52 2.19 0.09; Si -0.52 -2.19 0.09; Si 2.27 0.38 0.78; Si -2.27 -0.38 0.78; Si 1.37 1.33 -3.58; Si -1.37 -1.33 -3.58; Si 3.88 1.32 -0.75; Si -3.88 -1.32 -0.75"}, "saddle of the hop": {"energy_over_the_lowest_site_eV": 0.683, "nearest_neighbours_A": "1 Si at 2.07, 1 Si at 2.26, 1 Si at 2.28", "height_over_the_clean_slab's_outermost_atom_A": -0.18, "most_displaced_atom_of_the_slab": "Si, by 0.89 Å", "adatom's_Hirshfeld_moment_muB": 0.0, "highest_filled_and_lowest_empty_level_at_the_sampled_k_points_from_the_vacuum_eV": {"r²SCAN+rVV10": [-5.07, -4.6], "HSE06+D3(BJ)": [-5.24, -4.41]}, "adatom's_rough_share_of_the_motion_along_the_path": 0.73, "atoms_around_the_adatom_A": "Ni 0.00 0.00 0.00; Si 0.88 -0.93 -1.63; Si 2.23 0.38 0.01; Si -0.34 -2.26 0.07; Si -0.66 0.64 -2.51; Si -1.98 2.13 -1.14; Si -1.11 3.88 0.23; Si 3.85 -1.18 -0.45; Si -1.96 -3.40 -1.27; Si 1.20 -3.92 -0.45; Si 3.46 2.00 -1.23"}, "other site 1": {"energy_over_the_lowest_site_eV": 0.069, "nearest_neighbours_A": "1 Si at 2.29, 1 Si at 2.30, 2 Si at 2.31, 2 Si at 2.35", "height_over_the_clean_slab's_outermost_atom_A": -0.05, "most_displaced_atom_of_the_slab": "Si, by 0.18 Å", "adatom's_Bader_charge_e": -0.25, "adatom's_Hirshfeld_moment_muB": 0.0, "highest_filled_and_lowest_empty_level_at_the_sampled_k_points_from_the_vacuum_eV": {"r²SCAN+rVV10": [-5.21, -4.7]}, "atoms_around_the_adatom_A": "Ni 0.00 0.00 0.00; Si -0.77 -2.07 -0.61; Si 0.77 2.08 -0.62; Si 2.28 0.32 0.10; Si -2.28 -0.31 0.10; Si 1.26 -1.26 -1.54; Si -1.26 1.26 -1.54; Si 0.00 0.00 -3.06"}, "other site 2": {"energy_over_the_lowest_site_eV": 0.074, "nearest_neighbours_A": "2 Si at 2.30, 2 Si at 2.31, 2 Si at 2.36", "height_over_the_clean_slab's_outermost_atom_A": -0.05, "most_displaced_atom_of_the_slab": "Si, by 0.90 Å, with its neighbours 1 Ni at 2.31, 1 Si at 2.37, 1 Si at 2.43, 1 Si at 2.50 Å", "adatom's_Bader_charge_e": -0.24, "adatom's_Hirshfeld_moment_muB": 0.0, "highest_filled_and_lowest_empty_level_at_the_sampled_k_points_from_the_vacuum_eV": {"r²SCAN+rVV10": [-5.21, -4.71]}, "atoms_around_the_adatom_A": "Ni 0.00 0.00 0.00; Si 0.76 2.08 -0.62; Si -0.77 -2.07 -0.62; Si 2.28 0.32 0.10; Si -2.28 -0.32 0.10; Si 1.26 -1.25 -1.55; Si -1.26 1.26 -1.55; Si 0.00 0.00 -3.06"}, "rearranged structure": {"energy_over_the_lowest_site_eV": -1.189, "place": "beneath the surface", "nearest_neighbours_A": "2 Si at 2.29, 1 Si at 2.30, 2 Si at 2.32, 1 Si at 2.33, 1 Si at 2.40", "height_over_the_clean_slab's_outermost_atom_A": -2.19, "most_displaced_atom_of_the_slab": "Si, by 0.97 Å, with its neighbours 1 Ni at 2.40, 3 Si at 2.43 Å", "adatom's_Hirshfeld_moment_muB": 0.0, "highest_filled_and_lowest_empty_level_at_the_sampled_k_points_from_the_vacuum_eV": {"r²SCAN+rVV10": [-5.28, -4.72]}, "atoms_around_the_adatom_A": "Ni 0.00 0.00 0.00; Si -2.02 -0.80 -0.74; Si 0.80 2.02 -0.74; Si -0.56 0.56 -2.15; Si -0.53 -2.09 0.87; Si 2.09 0.53 0.87; Si -1.24 1.24 1.53; Si 0.38 -0.38 2.34; Si -3.33 0.46 0.79; Si -0.46 3.33 0.79; Si 0.82 -0.82 -3.39; Si 2.14 -2.14 -1.91; Si 0.79 -3.52 -0.51; Si 3.52 -0.79 -0.51; Si -2.64 -2.74 1.43; Si 2.74 2.64 1.43"}}, "clean_surface": {"band_edges_on_a_Γ_centred_2x2_mesh_from_the_vacuum_eV": {"r²SCAN+rVV10": [-5.36, -4.98], "HSE06+D3(BJ)": [-5.52, -4.79]}, "the_same_at_the_k_points_of_the_adatom's_runs,_which_can_miss_the_edges": {"r²SCAN+rVV10": [-5.35, -4.9], "HSE06+D3(BJ)": [-5.51, -4.7]}}, "free_atom": {"moment_muB": {"r²SCAN+rVV10": 2.0, "rev-vdW-DF2": 2.0, "PBEsol": 2.0, "HSE06+D3(BJ)": 2.0}}, "notes_on_the_results": {"doubts": ["The search in r²SCAN+rVV10 stopped at its limit of paths or time, with rival routes untraced, so a barrier may be too high, and the direction that is called the easiest is only the easiest that was found.", "The search met a structure in which the atom has gone beneath the surface, or displaced or reacted with its atoms, and which is 1.19 eV lower in r²SCAN+rVV10. So any barriers are those of a metastable adatom, and the barrier to that structure, which wasn't calculated, may be lower.", "In r²SCAN+rVV10 a path between sites that is lower than the hop leads down into a rearranged structure, on the corrected potential. It wasn't counted as a hop, so the atom may well sink or react before it hops, and no rates are given.", "At the lowest site the atom lies within the top layers, with six or more of their atoms around it, so it is no ordinary adatom.", "At the other site 2 an atom far from the adatom has moved by 0.8 Å, so its energy probably depends on the cell's size.", "At the rearranged structure an atom far from the adatom has moved by 0.8 Å, so its energy probably depends on the cell's size.", "For the free atom, the program warned in rev-vdW-DF2 that it couldn't confirm the electronic state as the lowest.", "For the lowest site, saddle of the hop and clean slab, the program warned in HSE06+D3(BJ) that D3's coefficients switch near this geometry, which affects the adsorption energy."]}, "run_times": ["r²SCAN+rVV10 relaxation of a clean slab (72 atoms): 61 s on 16 vCPUs (AMD EPYC).", "search for sites and paths on the learned potential PET-OMat-S v1.0.0 (73 atoms): 2,052 s on 8 vCPUs (AMD EPYC).", "r²SCAN+rVV10 single points that steer the search in the DFT code, 67 runs (73 atoms): 55 to 363 s each on 16 vCPUs (AMD EPYC, AMD EPYC 9755, Intel Xeon, Intel Xeon 6975P-C, Intel Xeon Platinum 8259CL).", "search for sites and paths on the learned potential PET-OMat-S v1.0.0, corrected to the DFT points so far, 22 runs (73 atoms): 901 to 5,841 s each on 16 vCPUs (AMD EPYC, Intel Xeon).", "r²SCAN+rVV10 points that settle a minimum, and its search for lower states, in the DFT code, 12 runs (73 atoms): 143 to 807 s each on 16 vCPUs (AMD EPYC, AMD EPYC 9755, Intel Xeon, Intel Xeon 6975P-C).", "r²SCAN+rVV10 points that settle a saddle, and its search for lower states, in the DFT code, 25 runs (73 atoms): 164 to 1,177 s each on 16 vCPUs (AMD EPYC, AMD EPYC 9755, Intel Xeon, Intel Xeon 6975P-C, Intel Xeon Platinum 8488C).", "r²SCAN+rVV10 single points that steer the search in the DFT code, 3 runs (73 atoms): 15 to 25 s each on one H100.", "r²SCAN+rVV10 points that settle a minimum, and its search for lower states, in the DFT code (73 atoms): 55 s on one H100.", "r²SCAN+rVV10 single point of a clean slab, with the search for lower states, in the DFT code (72 atoms): 67 s on 16 vCPUs (AMD EPYC).", "r²SCAN+rVV10 states of a free atom in the DFT code (1 atoms): 150 s on 8 vCPUs (AMD EPYC).", "r²SCAN+rVV10 single point of a clean slab, for its band edges, in the DFT code (72 atoms): 7 s on one H100.", "r²SCAN+rVV10 single points for the adatom's vibrations in the DFT code (73 atoms): 107 s on 16 vCPUs (Intel Xeon).", "r²SCAN+rVV10 single points for the adatom's vibrations in the DFT code (73 atoms): 17 s on one H100.", "rev-vdW-DF2 relaxation of a clean slab, 2 runs (72 atoms): 26 to 85 s each on 16 vCPUs (AMD EPYC).", "rev-vdW-DF2 single point of a clean slab, with the search for lower states, in the DFT code (72 atoms): 47 s on 16 vCPUs (AMD EPYC).", "rev-vdW-DF2 states of a free atom in the DFT code (1 atoms): 324 s on 8 vCPUs (AMD EPYC).", "rev-vdW-DF2 points that settle a saddle, and its search for lower states, in the DFT code (73 atoms): 195 s on 16 vCPUs (Intel Xeon).", "rev-vdW-DF2 points that settle a minimum, and its search for lower states, in the DFT code, 2 runs (73 atoms): 33 to 45 s each on one H100.", "rev-vdW-DF2 points that settle a minimum, and its search for lower states, in the DFT code (73 atoms): 94 s on 16 vCPUs (AMD EPYC).", "rev-vdW-DF2 points that settle a saddle, and its search for lower states, in the DFT code, 2 runs (73 atoms): 31 to 38 s each on one H100.", "PBEsol relaxation of a clean slab, 2 runs (72 atoms): 13 to 61 s each on 16 vCPUs (AMD EPYC).", "PBEsol single point of a clean slab, with the search for lower states, in the DFT code (72 atoms): 36 s on 16 vCPUs (AMD EPYC).", "PBEsol states of a free atom in the DFT code (1 atoms): 27 s on 8 vCPUs (AMD EPYC).", "PBEsol points that settle a saddle, and its search for lower states, in the DFT code (73 atoms): 105 s on 16 vCPUs (AMD EPYC).", "PBEsol points that settle a minimum, and its search for lower states, in the DFT code, 2 runs (73 atoms): 31 to 33 s each on one H100.", "PBEsol points that settle a minimum, and its search for lower states, in the DFT code (73 atoms): 444 s on 16 vCPUs (Intel Xeon).", "PBEsol points that settle a saddle, and its search for lower states, in the DFT code, 2 runs (73 atoms): 33 to 41 s each on one H100.", "HSE06+D3(BJ) single point of a clean slab, with the search for lower states, in the DFT code (72 atoms): 26 s on one H100.", "HSE06+D3(BJ) states of a free atom in the DFT code (1 atoms): 253 s on 8 vCPUs (AMD EPYC).", "HSE06+D3(BJ) single point of a clean slab, for its band edges, in the DFT code (72 atoms): 10 s on one H100.", "HSE06+D3(BJ) single points, with the search for lower states, in the DFT code (73 atoms): 58 s on one H100."]}